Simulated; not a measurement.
{"formula": "HfRuRhSn", "space_group": "I-4m2", "property": "Mössbauer parameters", "of": {"nucleus": "99Ru"}, "method": {"name": "r²SCAN", "program": "dft", "known_error": "In our tests its isomer shifts missed 11 measured ones by 0.06 mm/s on average, of a range of 1.9."}, "notes": ["The parameters are for atoms at rest. Velocities are for the γ ray of 89.4 keV. The coupling is eQVzz, for the excited level's tabulated quadrupole moment Q of +231 mb (Stone, IAEA, INDC(NDS)-0833, 2021).", "The isomer shift is against Ru metal, from the density at the nucleus by a straight line that is fitted to the measured shifts of 11 sites. Four of those are complex ions, which we calculated in salts of our own choice. We haven't compared this nucleus's calculated couplings with measured ones.", "Spin–orbit coupling is left out, which can move the gradients at and beside Hf and Sn. In our tests it moved some heavy elements' by next to nothing, and Bi's in Bi₂Se₃ by over half."], "structure": {"cell": {"a": 4.358, "c": 6.99}, "sites": [["Hf", "2a", 0, 0, 0], ["Ru", "2c", 0, 0.5, 0.25], ["Rh", "2d", 0, 0.5, 0.75], ["Sn", "2b", 0, 0, 0.5]], "relaxed_in": "r²SCAN", "starting_structure": "a calculated one from the Alexandria database"}, "values": {"sites": {"Ru": {"isomer_shift_mm_per_s": -0.49, "quadrupole_coupling_mm_per_s": 0.07, "Vzz_1e21_V_per_m2": 0.93, "asymmetry": 0, "Vzz_axis": "along c"}}}, "ground_state": {"method": "r²SCAN", "program": "dft", "energy_above_hull_meV_per_atom": 40, "magnetic_order": "none"}, "notes_on_the_results": {"notes": ["By Löwdin's projections, Ru's d orbitals hold 7.58 electrons, and dxy + dx²−y² − (dxz + dyz)/2 − dz² is −0.10, with z along the axis of Vzz. These counts move charge from anions to cations, so they compare only between sites with like neighbours, and to about 0.03 electron. A positive imbalance makes Vzz more positive, but uneven p orbitals, which aren't counted, often outweigh it.", "The remaining notes are on the crystal's structure and ground state.", "The crystal's relaxation began in space group F-43m with 4 atoms in the primitive cell, and didn't keep that symmetry."]}, "run_times": {"this_property": ["r²SCAN single point with electric field gradients, 2 runs (4 atoms): 54 s (19×19×19 k-mesh) and 2.4 min (15,552 k-points) on 4 vCPUs (Intel Xeon).", "r²SCAN single point (4 atoms, 15×15×15 k-mesh): 49 s on 4 vCPUs (Intel Xeon).", "Together these used 17 vCPU-minutes."]}}